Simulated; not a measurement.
{"formula": "Sc4Co3Pt", "space_group": "R-3m", "property": "magnetic moments under pressure", "method": {"name": "r²SCAN, from cells of slightly less and more volume with the shape and atoms relaxed, at 0 K", "program": "dft", "known_error": "In our tests of r²SCAN on three strongly magnetic metals, the net moment's fall with pressure was within 12% of the measured one in two of them, but three times too small in YFe₂, and in 29 crystals whose d ln m/d ln V was 1 or more, another meta-GGA found no magnetic order in half, and typically differed by a factor of two in the rest."}, "notes": ["The values leave out spin–orbit coupling.", "The remaining notes are on the crystal's structure and ground state.", "r²SCAN can give a metal moments that are too large, or that the real one lacks, and can choose the wrong order."], "caution": "The crystal's structure or ground state is in some doubt; see the notes after the results.", "values": {"log_moment_slope_with_log_volume": 1.67, "hydrostatic_bulk_modulus_GPa": 113}, "structure": {"cell": {"a": 4.505, "c": 22.057}, "sites": [["Sc", "6c", 0, 0, 0.122], ["Sc", "6c", 0, 0, 0.3721], ["Co", "3a", 0, 0, 0], ["Co", "6c", 0, 0, 0.2497], ["Pt", "3b", 0, 0, 0.5]], "relaxed_in": "r²SCAN", "starting_structure": "a guess, made by putting other elements into another crystal's structure, and relaxing or resizing it with learned potentials"}, "ground_state": {"method": "r²SCAN", "program": "dft", "energy_above_hull_meV_per_atom": 0, "magnetic_order": "ferromagnetic"}, "notes_on_the_results": {"notes": ["With 2% less and more volume (steps of 0.02 in ln V), and the shape and atoms relaxed, in the same magnetic order, the pressure changes by +2.36 and −2.17 GPa, which is a bulk modulus of 113 GPa. Each 1% of volume changes a by 0.33% and c by 0.34%.", "The integral of the spin density's size, which is 0.87 μB per atom, changes by −3.33% when squeezed and by +3.33% when stretched, so d ln m/d ln V is 1.67. The net moment changes by +0.016 and −0.020 μB per formula unit.", "The remaining notes are on the crystal's structure and ground state.", "Learned potentials relaxed some other structures of this formula and put them higher, and DFT didn't calculate them, so one may still be lower."]}, "run_times": {"this_property": ["r²SCAN relaxation in a fixed cell, 5 runs (8 atoms, 864 k-points, spin-polarised): from 11 s (2 steps) to 51 s (3 steps) on 16 vCPUs, summing to 1.8 min."]}}